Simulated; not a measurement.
{"formula": "CsSnI3", "space_group": "P4/mbm", "property": "surface energy and band edges", "of": {"face": "(1 0 0)", "termination": "I, with CsSnI at 1.67 Å beneath it as cut"}, "method": {"name": "r²SCAN+rVV10 on a slab, with HSE06 for the band edges that are marked so", "program": "dft", "known_error": "In our tests on ten faces, ionisation energies were on average 0.4 eV off in HSE06 and 0.8 in r²SCAN, and up to 1.1 and 1.7 too low (MgO), and seven faces' affinities 0.3 and 0.4 eV off on average, and up to 0.9 and 1.2; the surface energy is untested."}, "notes": ["The cut breaks 3.7 Cs–I (4.28 Å) and 3.7 Sn–I (3.10 Å) bonds per nm², for the two new faces together.", "The slab is bare and stoichiometric. A learned potential (PET-OMat) chose its cut and starting positions, from which r²SCAN+rVV10 relaxed it, with its middle held. A reconstruction may have been missed.", "The remaining notes are on the crystal's structure and ground state.", "A real form can lie above another if it is made at high pressure or temperature. DFT can also misrank two forms, as r²SCAN puts rutile above anatase, and hcp Co above bcc.", "The ground state's two gaps alone don't show whether spin–orbit coupling has inverted the bands.", "With spin–orbit coupling a gap in r²SCAN+rVV10 is usually too narrow, unless the bands are inverted, so it needn't be nearer the real one than the gap without."], "caution": "Some of these results are doubtful; see the notes after them.", "structure": {"cell": {"a": 8.567, "c": 6.254}, "sites": [["Cs", "2c", 0, 0.5, 0.5], ["Sn", "2a", 0, 0, 0], ["I", "2b", 0, 0, 0.5], ["I", "4g", 0.1946, 0.6946, 0]], "relaxed_in": "r²SCAN+rVV10", "starting_structure": "a measured one from the Crystallography Open Database", "slab": {"atoms": 30, "thickness_A": 25.7, "surface_cell": {"a": 6.25, "b": 8.57, "gamma": 90.0}}}, "values": {"surface_energy_J_per_m2": 0.16, "ionisation_energy_eV": 4.51, "electron_affinity_eV": 4.03, "ionisation_energy_hse06_eV": 4.64, "electron_affinity_hse06_eV": 3.93, "gap_at_face_eV": 0.48, "tensile_surface_stress_averaged_over_directions_N_per_m": 0.1, "outer_atoms_move_out_from_slab_middle_A": {"I": -0.09}}, "measured": ["Measured on CsSnI3 (Pnma): ionisation energy 5.63 eV (powder, He I UPS after Ar sputtering)."], "ground_state": {"method": "r²SCAN+rVV10", "program": "dft", "energy_above_hull_meV_per_atom": 20, "magnetic_order": "none"}, "notes_on_the_results": {"notes": ["The values leave out spin–orbit coupling, which takes the crystal's gap from 0.48 to 0.25 eV, and can move both band edges. If it inverts the bands, the real face may have states that cross the gap.", "The remaining notes are on the crystal's structure and ground state.", "The crystal lies 20 meV per atom above another structure of this formula, a measured one (COD 4117956) in space group Pnma.", "In r²SCAN+rVV10, a gap as narrow as this crystal's is often half the real one, or less."]}, "run_times": {"this_property": ["The learned potential PET-OMat, first guess at the structure, which DFT may not use (10 atoms): 9 s on 4 vCPUs (AMD EPYC).", "The learned potential PET-OMat, screening and relaxations of candidate slabs, 3 runs (at most 128 atoms): from 36 s (1 face) to 4.2 min (12 faces) on 16 vCPUs, summing to 6.4 min.", "r²SCAN+rVV10 relaxation in a fixed cell, 2 runs (20 atoms, cell with vacuum): 2.2 min (12 k-points, 7 steps) and 5.0 min (9 k-points, 8 steps) on 4 vCPUs (Intel Xeon).", "r²SCAN+rVV10 relaxation in a fixed cell, 5 runs (cell with vacuum): from 26 s (30 atoms, 9 k-points, 5 steps) to 3.9 min (40 atoms, 8 k-points, 7 steps) on 16 vCPUs, summing to 6.6 min.", "r²SCAN+rVV10 single point, 7 runs: from 9 s (10 atoms, 80 k-points) to 1.9 min (20 atoms, 20 k-points, cell with vacuum) on 4 vCPUs, summing to 5.2 min.", "r²SCAN+rVV10 single point, 7 runs (cell with vacuum): from 22 s (30 atoms, 20 k-points) to 43 s (30 atoms, 15 k-points) on 16 vCPUs, summing to 3.5 min.", "r²SCAN+rVV10 single point with band energies, 3 runs (cell with vacuum): from 46 s (30 atoms, 20 k-points, bands at 16 k-points) to 1.8 min (30 atoms, 16 k-points, bands at 16 k-points) on 16 vCPUs, summing to 3.6 min.", "r²SCAN+rVV10 single point with band energies (10 atoms, 54 k-points, bands at 1 k-point): 33 s on 4 vCPUs (Intel Xeon).", "HSE06 single point with band energies (10 atoms, 54 k-points, bands at 2 k-points): 20 s on 32 vCPUs (AMD EPYC).", "HSE06 single point, 3 runs (cell with vacuum): from 47 s (20 atoms, 4 k-points) to 4.5 min (30 atoms, 6 k-points) on 16 vCPUs, summing to 6.8 min.", "Together these used 8.2 vCPU-hours.", "These runs were for 4 cuts of its faces together."]}}